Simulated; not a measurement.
{"formula": "ZnS", "space_group": "F-43m", "property": "point defect", "of": {"defect": "Cu on Zn's site"}, "method": {"name": "r²SCAN supercell at one k-point, searched from several starting structures in PBEsol, corrected for its size, and set against HSE06's band edges, with the energies of the states that are stable or nearly so from a larger supercell of 128 atoms", "program": "VASP 6.6.1, with our DFT code for the band edges and the permittivity, and pydefect 0.10.1 for the correction", "known_error": "Twenty-four acceptors' levels were 0.26 eV from measured ones on average, and mostly too deep, and localised holes were up to 0.8 eV too deep; formation energies were 0.5 eV off for Schottky and Frenkel pairs, nearly all in halides, and a like calculation of neutral oxygen vacancies was 0.8 eV off; those tests had no larger supercell, with which 21 acceptors' error fell from 0.22 to 0.16 eV."}, "notes": ["Where Cu has a partly filled d or f shell, its levels are less sure, since r²SCAN misplaces such a shell.", "The remaining notes are on the crystal's structure and ground state.", "The gap in r²SCAN is typically 20 to 30% too narrow, by our tests."], "caution": "Some of these results are doubtful; see the notes after them.", "structure": {"cell": {"a": 5.39}, "sites": [["Zn", "4a", 0, 0, 0], ["S", "4c", 0.25, 0.25, 0.25]], "relaxed_in": "r²SCAN", "starting_structure": "a measured one from the Crystallography Open Database"}, "values": {"host_band_gap_eV": 3.37, "stable_charges": [0, -1], "further_charges_may_be_stable": true, "transition_levels": [{"charges": "0/-1", "above_valence_band_eV": 1.51, "below_conduction_band_eV": 1.86, "kind": "hole localised at the defect"}], "formation_energy_with_fermi_level_at_valence_band_top_eV": {"0": 0.26, "-1": 1.76}, "formation_energy_with_fermi_level_in_mid_gap_eV": 0.08, "growth_for_these_energies": {"favours_the_defect": "most", "chemical_potentials_from_elements_at_0_K_eV": {"Cu": -0.2, "Zn": -1.59}, "in_equilibrium_with": ["solid CuS from the Materials Project"]}, "unpaired_electrons": {"0": 1, "-1": 0}, "capture_of_a_carrier": {"charge_before": 0, "captures": "electron", "zero_phonon_line_eV": 1.86, "relaxation_energy_eV": 0.24, "mean_phonon_energy_meV": 26, "huang_rhys_factor": 9.4, "classical_barrier_to_nonradiative_capture_eV": 2.68, "emission_peak_if_radiative_eV": 1.62, "emission_width_at_300_K_eV": 0.28}}, "measured": ["Measured on ZnS (zinc blende, F-43m): defect level above the valence band 1.2 eV (for Cu, acceptor)."], "ground_state": {"method": "r²SCAN", "program": "our DFT code", "energy_above_hull_meV_per_atom": 0, "magnetic_order": "none"}, "notes_on_the_results": {"notes": ["Charges from +1 to −3 were calculated, in a supercell of 54 atoms whose images lie 11.4 Å apart. There, at one mean-value k-point, away from Γ, VASP relaxed 14 defect structures with PBEsol, and then, with r²SCAN, the best at each charge that the defect held. A relaxation stops, often at its first step in the second functional, once it is predicted to gain under 4 meV more in the first or 8 meV in the second, and that gain is counted. One that runs out of steps may have up to 50 meV left. The size correction (after Kumagai and Oba) uses a static permittivity of 8.5.", "Aligned by the mean electrostatic potential, HSE06's valence-band top lies 0.46 eV below r²SCAN's, and its conduction-band bottom 0.20 eV above r²SCAN's, whose gap is 2.71 eV with the supercell's settings. Unless it is said below, a deep level stays put while those edges move, so its depth changes by that edge's shift.", "With r²SCAN, VASP also relaxed the states that are stable or nearly so in a larger supercell, of 128 atoms whose images lie 15.2 Å apart, and corrected them likewise. That changed their energies by +0.06 eV at 0, +0.04 eV at 0 with the hole trapped and 0.00 eV at −1. The results include those changes, while the structures, the relaxation that follows a capture and any other state's energy are the first cell's. Counting from the valence-band top, the first cell alone gave (0/−1) at 1.55 eV.", "At the level (0/−1) the hole is localised on a single Cu (one with 4 S neighbours). Its energy is taken from the orbital that it empties, in the distorted cell with that orbital filled, since r²SCAN would spread it out, and moves with the valence-band top from r²SCAN to HSE06. It isn't known whether the defect can turn positive, since no starting structure put a second hole into the first one's distortion.", "At a charge of −1, it has 4 S at 2.28 to 2.30 Å, where Zn had 4 S at 2.33 Å. At a charge of 0 the defect has the localised hole. 72% of its orbital is on one Cu, with 15% in all on two S nearby. The Cu's 4 bonds to S, of 2.28 to 2.30 Å, lengthen by between 0.01 and 0.06 Å.", "At a charge of 0 the defect can capture an electron from the conduction-band bottom, which frees 1.86 eV. The atoms then move, by 1.5 amu^½ Å in mass-weighted distance, and give 0.24 eV to phonons, so the emission peaks at 1.62 eV. Of that relaxation, 0.12 eV is the correction for the cell's size, mostly for the ions' polarisation beyond it. The motion and its forces are only those within the cell. By the forces that set off that motion, the phonons' mean energy is 26 meV, and so the Huang–Rhys factor is 9.4. That makes the band 0.19 eV wide at half its height in the cold, and 0.28 eV at 300 K. The two states' parabolas cross 2.7 eV up, which is the classical barrier to capture without light. Any error in HSE06's gap passes into these energies. Stiff modes rule the phonons' mean energy, so the Huang–Rhys factor is a lower bound. In our tests in GaN, this method's emission peaks were 0.15 to 0.9 eV too low.", "With the Fermi level less than 1.61 eV below the conduction-band bottom its energy is below zero, so it would form until it had pushed the Fermi level back.", "Only the nearest neighbours are listed, so longer bonds may be left out. HSE06 often makes so wide a gap too narrow, by a few tenths of an eV or, in the widest, by over 2 eV, so levels may lie further from one edge or both than is given, and one just inside the true gap may be missed. The edges' error also passes into the formation energies of charged states, and of those with a shallow or localised carrier."]}, "run_times": {"this_property": ["Our DFT code, r²SCAN single point (2 atoms, 6×6×6 k-mesh): 4 s on 4 vCPUs (AMD EPYC).", "Our DFT code, HSE06 single point (2 atoms, 6×6×6 k-mesh): 4 s on 16 vCPUs (AMD EPYC).", "Our DFT code, r²SCAN single point with band energies (2 atoms, 432 k-points, bands at 4 k-points): 3 s on 4 vCPUs (AMD EPYC).", "Our DFT code, r²SCAN DFPT Γ-point phonons, permittivity and Born charges with their ground state (2 atoms, 7×7×7 k-mesh, 7×7×7 k-mesh for the density and further k-points of its own for the field's response): 7 s on 4 vCPUs (AMD EPYC).", "pydefect, finite-size charge corrections, 22 runs: 2 to 4 s each on 4 vCPUs, summing to 49 s.", "Its runs, timed or not, include those on the perfect crystal, and any on an element, but not those behind its hull of competing phases."]}}